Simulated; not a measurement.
{"formula": "Mn3SnO8", "space_group": "P2", "property": "electric field gradients and quadrupole couplings", "method": {"name": "r²SCAN+U (U = 1.7 eV on Mn)", "program": "dft", "known_error": "In our tests on 74 crystals, none a known magnet or with a U, 83 quadrupole couplings lay typically 10% from the measured ones, but small ones can be far off, and in four salts with nearly degenerate d orbitals Fe's Mössbauer splittings were mostly 1.6 to 3 times too large."}, "notes": ["The gradients are for atoms at rest. Vzz is the tensor's principal value of largest size. A coupling is the size of eQVzz/h, for the isotope's tabulated quadrupole moment Q (Stone, IAEA, INDC(NDS)-0833, 2021). A site's number counts its element's sites in the structure's order.", "Spin–orbit coupling is left out, which can move the gradients at and beside Sn. In our tests it moved some heavy elements' by next to nothing, and Bi's in Bi₂Se₃ by over half.", "The remaining notes are on the crystal's structure and ground state.", "In our tests on oxides, the gap in r²SCAN with a U missed measured ones by 0.5 eV on average, and was about as often too wide as too narrow.", "r²SCAN+U can choose the wrong magnetic order, or give one to a crystal that really has none."], "structure": {"cell": {"a": 4.418, "b": 5.418, "c": 4.922, "beta": 91.23}, "sites": [["Mn", "1a", 0, 0, 0], ["Mn", "1b", 0, 0.7101, 0.5], ["Mn", "1c", 0.5, 0.5132, 0], ["Sn", "1d", 0.5, 0.1996, 0.5], ["O", "2e", 0.2144, 0.9637, 0.6804], ["O", "2e", 0.2388, 0.7527, 0.1767], ["O", "2e", 0.2601, 0.2527, 0.1504], ["O", "2e", 0.2636, 0.487, 0.6776]], "relaxed_in": "r²SCAN+U (U = 1.7 eV on Mn)", "starting_structure": "a calculated one from the Alexandria database"}, "values": {"sites": {"Mn1": {"Vzz_1e21_V_per_m2": -1.51, "asymmetry": 0.28, "Vzz_axis": "towards a neighbouring O", "isotope": "55Mn", "quadrupole_coupling_size_MHz": 12.0, "highest_NQR_line_MHz": 3.56}, "Mn2": {"Vzz_1e21_V_per_m2": 3.51, "asymmetry": 0.58, "Vzz_axis": "towards a neighbouring O", "isotope": "55Mn", "quadrupole_coupling_size_MHz": 28.0, "highest_NQR_line_MHz": 7.96}, "Mn3": {"Vzz_1e21_V_per_m2": -2.87, "asymmetry": 0.31, "Vzz_axis": "towards a neighbouring O", "isotope": "55Mn", "quadrupole_coupling_size_MHz": 22.9, "highest_NQR_line_MHz": 6.75}, "Sn": {"Vzz_1e21_V_per_m2": -5.4, "asymmetry": 0.71}, "O1": {"Vzz_1e21_V_per_m2": -11.3, "asymmetry": 0.23, "isotope": "17O", "quadrupole_coupling_size_MHz": 6.97, "highest_NQR_line_MHz": 2.07}, "O2": {"Vzz_1e21_V_per_m2": -11.0, "asymmetry": 0.25, "isotope": "17O", "quadrupole_coupling_size_MHz": 6.8, "highest_NQR_line_MHz": 2.01}, "O3": {"Vzz_1e21_V_per_m2": -11.5, "asymmetry": 0.38, "isotope": "17O", "quadrupole_coupling_size_MHz": 7.12, "highest_NQR_line_MHz": 2.08}, "O4": {"Vzz_1e21_V_per_m2": -9.83, "asymmetry": 0.56, "isotope": "17O", "quadrupole_coupling_size_MHz": 6.09, "highest_NQR_line_MHz": 1.73}}}, "ground_state": {"method": "r²SCAN+U", "program": "dft", "energy_above_hull_meV_per_atom": 59, "magnetic_order": "antiferromagnetic"}, "notes_on_the_results": {"notes": ["By Löwdin's projections, Mn1's d orbitals hold 4.94 electrons, and dxy + dx²−y² − (dxz + dyz)/2 − dz² is +0.03, with z along the axis of Vzz; Mn2's d orbitals hold 4.94 electrons, and dxy + dx²−y² − (dxz + dyz)/2 − dz² is +0.02, with z along the axis of Vzz; Mn3's d orbitals hold 4.93 electrons, and dxy + dx²−y² − (dxz + dyz)/2 − dz² is −0.01, with z along the axis of Vzz. These counts move charge from anions to cations, so they compare only between sites with like neighbours, and to about 0.03 electron. A positive imbalance makes Vzz more positive, but uneven p orbitals, which aren't counted, often outweigh it.", "The gradients are those of the magnetic state, whose order, uneven filling of the orbitals or slight distortion can give a site a gradient or an asymmetry that the structure's symmetry forbids. Where it makes a site's atoms differ, the largest is given. Vzz runs from −11.5 to −11.1 at O3. An NQR line leaves out the hyperfine field of that order, which would split it."]}, "run_times": {"this_property": ["r²SCAN+U single point with electric field gradients (24 atoms, 168 k-points, spin-polarised): 51 s on 16 vCPUs (AMD EPYC).", "r²SCAN+U single point (24 atoms, 168 k-points, spin-polarised): 72 s on 16 vCPUs (AMD EPYC).", "Together these used 33 vCPU-minutes."]}}